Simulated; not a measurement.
{"formula": "Cu2Au5", "space_group": "C2/c", "property": "orbital make-up of the electronic states", "method": {"name": "r²SCAN, with Löwdin's projections of the states", "program": "our DFT code", "known_error": "In our tests on 61 crystals, our DFT code and VASP agreed within 0.05 eV on a centre and 1 point on a share nine times in ten, but another choice of orbitals often changes a share by 10 to 60% of itself, and typically moves a centre by 0.1 eV, or by 0.3 for an early metal's d and 0.7 for a metal's p."}, "notes": ["Our DFT code projects the states on free atoms' orbitals, made orthogonal by Löwdin's method, and our own script averages over energy, so counts and shares are approximate.", "A shell's centre is the mean energy of the middle 80% of its filled states, over all its element's atoms, and its marks are the means around their 10% and 90% points. Its count includes its share of the bonds, so a formally empty shell has one too.", "Energies are from the Fermi level, and states are counted down to −12 eV. A shell may have gaps between its marks, so its centre is a mean and needn't be a level. Weight in a distant band can pull a mark far out, and the centre too.", "Densities of states are of both spins, and are converged to about 5%, except beside narrow peaks and in dips. Those at the Fermi level are averaged over about 0.1 eV, so beside a steep edge they take in its tail.", "These states are calculated without spin–orbit coupling, which would split Au 5d."], "caution": "Some of these results are doubtful; see the notes after them.", "values": {"filled_shells": {"Cu 3d": {"electrons_per_atom": 9.8, "centre_eV": -2.36, "lower_mark_eV": -4.2, "upper_mark_eV": -1.7}, "Au 5d": {"electrons_per_atom": 9.8, "centre_eV": -4.49, "lower_mark_eV": -6.4, "upper_mark_eV": -2.2}}, "states_at_the_fermi_level_per_eV_per_atom": 0.29, "mean_states_per_eV_per_atom_in_ranges_from_the_fermi_level": {"−1.5 to 0 eV": 0.3, "−0.3 to 0 eV": 0.28, "0 to 0.3 eV": 0.3, "0 to 1.5 eV": 0.26}, "shares_at_the_fermi_level_percent": {"Au 5d": 21, "Cu 3d": 11, "the rest": 69}, "states_at_the_fermi_level_per_eV_per_atom_of_its_element": {"Cu 3d": 0.11, "Au 5d": 0.083}}, "structure": {"cell": {"a": 12.762, "b": 4.788, "c": 7.34, "beta": 93.38}, "sites": [["Cu", "8f", 0.0733, 0.1846, 0.1047], ["Au", "4e", 0, 0.7074, 0.25], ["Au", "8f", 0.1295, 0.3154, 0.4566], ["Au", "8f", 0.2153, 0.173, 0.8221]], "relaxed_in": "r²SCAN", "starting_structure": "a calculated one from the Alexandria database"}, "ground_state": {"method": "r²SCAN", "program": "our DFT code", "energy_above_hull_meV_per_atom": 29, "magnetic_order": "none"}, "notes_on_the_results": {"notes": ["Within 1.5 eV of the Fermi level the density of states, per eV and atom and averaged over about 0.1 eV, is highest (0.48) at the lower end of that range. Within 1.5 eV of the Fermi level it is lowest (0.23) at +0.95 eV.", "The rest of the states lies in shells that aren't named, such as most elements' outer s, or in no orbital, as between the atoms. At the Fermi level it is so large that the named shells are a poor description. Most metals' empty p shells aren't projected on, so their neighbours' counts and shares take in part of that weight."]}, "run_times": {"this_property": ["Our DFT code, r²SCAN single point with density of states (14 atoms, 320 k-points, 2,025-point k-mesh for the density of states): 2.7 min on 16 vCPUs (Intel Xeon)."]}}